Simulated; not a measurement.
{"formula": "Sr2CoN2", "space_group": "I4/mmm", "property": "band gap", "method": {"name": "HSE06, without phonons or spin–orbit coupling", "program": "dft", "known_error": "In our tests on 44 magnetic insulators of 3d metals, HSE06 missed the measured gap, mostly an edge of absorption, by 0.7 eV on average, and was usually too wide."}, "notes": ["Whether the gap is direct is judged in the zone of the magnetic cell, which is twice as large as the crystal's primitive cell and folds its bands.", "HSE06 can open a false gap in a magnetic chalcogenide, pnictide or intermetallic compound of V, Cr, Fe, Co or Ni that is really a metal, or make a real gap far too wide: in one of our tests three times the measured one.", "The remaining notes are on the crystal's structure and ground state.", "r²SCAN can choose the wrong magnetic order, or give one to a crystal that really has none."], "structure": {"cell": {"a": 3.829, "c": 12.648}, "sites": [["Sr", "4e", 0, 0, 0.3484], ["Co", "2a", 0, 0, 0], ["N", "4e", 0, 0, 0.1402]], "relaxed_in": "r²SCAN", "starting_structure": "a calculated one from the Materials Project"}, "values": {"band_gap_eV": 2.27, "gap_type": "indirect", "least_direct_gap_eV": 2.35}, "ground_state": {"method": "r²SCAN", "program": "dft", "energy_above_hull_meV_per_atom": 0, "band_gap_eV": 0.7, "magnetic_order": "antiferromagnetic"}, "run_times": {"this_property": ["HSE06 single point with band energies (10 atoms, 36 k-points, bands at 4 k-points, spin-polarised): 23 s on 16 vCPUs (AMD EPYC)."]}}